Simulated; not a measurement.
{"formula": "Rh3Ga5", "space_group": "P-1", "property": "relaxed structure and formation energy", "method": {"name": "r²SCAN", "program": "dft", "known_error": "On alloys and other crystals with few anions or none in our tests, it missed measured formation enthalpies by 0.05 eV per atom and volumes by 1.5% on average. Its competing phases and elements may have used one too. Put on one zero, their energies agreed within 0.13 meV per atom in nine of ten, but about one magnetic run in fifty ended in another state."}, "notes": ["A learned potential took the relaxation's first steps, and DFT finished it. No distortion of lower symmetry was looked for, except any that an order of spins or orbitals brings, so the crystal may be unstable against one.", "The hull is built from a list of measured and predicted phases of these elements, in the same method. Most of those were relaxed by a learned potential and then loosely by DFT, which in a few left the potential's cell as it was.", "In our tests the cohesive energies of 22 transition metals missed by 0.4 eV per atom on average, and a compound carries its elements' errors in proportion.", "The states at the Fermi level are averaged over about 0.1 eV.", "A label such as Rh1 counts that element's sites, in the structure's order.", "The formation energy is relative to fcc Rh and α-Ga."], "values": {"formation_energy_eV_per_atom": -0.633, "energy_above_hull_meV_per_atom": 0, "cohesive_energy_eV_per_atom": 4.45, "band_gap_eV": 0.0, "states_at_fermi_level_per_eV_per_atom": 0.24, "unenhanced_sommerfeld_coefficient_mJ_per_K2_per_mol_of_atoms": 0.56, "density_g_per_cm3": 9.12, "volume_Å3_per_atom": 14.97, "magnetic_order": "none", "dimensions_of_bonding": 3, "is_polar": false, "nearest_neighbours_Å": {"Rh–Ga": 2.44}, "neighbours": {"Rh1 and Rh3": "8 Ga at 2.44 to 2.78 Å and 3 Rh at 2.83 to 3.11 Å", "Rh2": "8 Ga at 2.48 to 2.64 Å and 4 Rh at 2.93 to 3.11 Å", "Ga1": "5 Rh at 2.54 to 2.78 Å and 10 Ga at 2.85 to 3.39 Å", "Ga2": "6 Rh at 2.51 to 2.63 Å and 3 Ga (1 at 2.60, 1 at 2.87 and 1 at 2.91 Å)", "Ga3": "4 Rh at 2.44 to 2.64 Å and 10 Ga (4 at 2.55 to 2.91 and 6 at 3.27 to 3.49 Å)", "Ga4": "4 Rh at 2.48 to 2.64 Å and 9 Ga at 2.60 to 3.29 Å", "Ga5": "5 Rh at 2.50 to 2.67 Å and 7 Ga at 2.66 to 3.32 Å"}, "lowest_mixture_of_other_formulas": [{"formula": "Rh10Ga17", "space_group": "P-4c2", "share_of_atoms": 0.964, "formation_energy_eV_per_atom": -0.623}, {"formula": "RhGa", "space_group": "Pm-3m", "share_of_atoms": 0.036, "formation_energy_eV_per_atom": -0.727, "structure_is_from": "the Materials Project"}], "energy_above_that_mixture_meV_per_atom": -6}, "structure": {"cell": {"a": 4.967, "b": 6.655, "c": 7.898, "alpha": 100.95, "beta": 104.69, "gamma": 101.42}, "sites": [["Rh", "2i", 0.0452, 0.3042, 0.4224], ["Rh", "2i", 0.1355, 0.3271, 0.0499], ["Rh", "2i", 0.3486, 0.0136, 0.2244], ["Ga", "2i", 0.0503, 0.6402, 0.2727], ["Ga", "2i", 0.1809, 0.9737, 0.8726], ["Ga", "2i", 0.273, 0.0392, 0.5355], ["Ga", "2i", 0.4149, 0.6781, 0.0478], ["Ga", "2i", 0.4595, 0.5948, 0.6524]], "relaxed_in": "r²SCAN", "before_relaxation": {"source": "a calculated one from the Materials Project", "space_group": "P-1", "cell": {"a": 4.973, "b": 6.652, "c": 7.903, "alpha": 100.92, "beta": 104.64, "gamma": 101.29}, "sites": [["Rh", "2i", 0.0466, 0.3046, 0.4224], ["Rh", "2i", 0.1363, 0.3271, 0.0499], ["Rh", "2i", 0.3467, 0.0132, 0.2242], ["Ga", "2i", 0.0486, 0.6397, 0.2723], ["Ga", "2i", 0.1823, 0.9727, 0.8727], ["Ga", "2i", 0.2725, 0.0379, 0.5355], ["Ga", "2i", 0.4172, 0.6783, 0.0511], ["Ga", "2i", 0.4592, 0.5952, 0.6524]]}}, "notes_on_the_results": {"notes": ["Learned potentials relaxed some other structures of this formula and put them higher, and DFT didn't calculate them, so one may still be lower. The nearest is in space group P-4n2, and is estimated to lie about 25 meV per atom higher.", "The relaxed crystal is itself among the listed phases, one from the Materials Project, and the Materials Project or the COD lists a sample in its space group.", "No lower state came from starting with parallel spins.", "It has no gap, as the valence and conduction bands overlap, by at least 0.52 eV."]}, "run_times": {"relaxation_and_ground_state": ["r²SCAN single point, 5 runs (16 atoms): from 9 s (140 k-points, light settings) to 29 s (420 k-points) on 16 vCPUs (AMD EPYC), summing to 83 s.", "r²SCAN relaxation (16 atoms, 168 k-points, 6 steps): 24 s on 16 vCPUs (AMD EPYC).", "r²SCAN single point with band energies, 3 runs (16 atoms, 216 k-points): from 18 s (bands at 15 k-points) to 42 s (bands at 517 k-points) on 16 vCPUs (AMD EPYC), summing to 79 s.", "Together these used 50 vCPU-minutes."]}}